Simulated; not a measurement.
{"formula": "Na3Sb", "space_group": "P6_3/mmc", "property": "Seebeck coefficient against doping and temperature", "of": {"carriers": "holes"}, "method": {"name": "Boltzmann equation at a constant relaxation time, on r²SCAN's bands with spin–orbit coupling and without rVV10", "program": "The DFT code and BoltzTraP2 26.3.1", "known_error": "In our tests on 18 doped crystals with gaps under 1 eV in r²SCAN, it missed 76 measured coefficients by 24 μV/K in the median, and nine in ten by under 100. Our checks add no k-points between the lines that a note describes, so a value can occasionally be off by several times what they show, above all where many bands cross near an edge, as in a supercell."}, "notes": ["Each mass is that of one parabolic band with as many holes and the same conductivity or Seebeck coefficient. Those are of the holes alone, and count the undoped crystal's own among them.", "The values without an axis are for grains of all orientations side by side.", "While one sign of carrier conducts, the coefficient depends on how the relaxation time changes with energy, and not on its length. The second set of values has scattering in proportion to the density of states, which in doped crystals missed measurements by more, nearly always falling short, and sometimes had the wrong sign.", "Doping only moves the Fermi level in the static crystal's bands, which is crude at 10²¹ per cm³. Phonon drag and polarons are left out, and whether the crystal can be so doped or so heated isn't calculated.", "The remaining notes are on the crystal's structure and ground state.", "Without spin–orbit coupling, a narrow gap in r²SCAN+rVV10 of a compound of Sb, Te, Hg or Tl can be too wide as well as too narrow.", "With spin–orbit coupling a gap in r²SCAN+rVV10 is usually too narrow, so it needn't be nearer the real one than the gap without."], "caution": "Some of these results are doubtful; see the notes after them.", "values": {"net_doping_per_cm3": [1e+18, 1e+19, 1e+20, 1e+21], "seebeck_coefficient_microvolt_per_K": {"300 K": [473, 282, 137, 62], "600 K": [624, 429, 248, 112], "900 K": [440, 506, 318, 154]}, "seebeck_coefficient_with_scattering_by_density_of_states_microvolt_per_K": {"300 K": [386, 194, 45, 30], "600 K": [503, 314, 137, 51], "900 K": [-485, 302, 206, 75]}, "seebeck_coefficient_by_axis_microvolt_per_K": {"a": {"300 K": [469, 278, 132, 59], "600 K": [618, 422, 242, 109], "900 K": [497, 501, 312, 150]}, "c": {"300 K": [539, 347, 192, 74], "600 K": [684, 488, 297, 131], "900 K": [162, 541, 356, 174]}}, "conductivity_over_relaxation_time_1e18_per_ohm_m_s": {"300 K": [0.037, 0.35, 2.6, 18], "600 K": [0.024, 0.24, 2.2, 18], "900 K": [0.025, 0.2, 1.9, 16]}, "conductivity_over_relaxation_time_by_axis_1e18_per_ohm_m_s": {"a": {"300 K": [0.053, 0.5, 3.6, 24], "600 K": [0.033, 0.32, 2.9, 22], "900 K": [0.031, 0.26, 2.5, 21]}, "c": {"300 K": [0.0063, 0.063, 0.65, 7.9], "600 K": [0.0071, 0.071, 0.72, 7.8], "900 K": [0.013, 0.074, 0.74, 7.5]}}, "undoped_seebeck_coefficient_microvolt_per_K": {"600 K": -570, "900 K": -391}, "undoped_seebeck_coefficient_with_scattering_by_density_of_states_microvolt_per_K": {"600 K": -710, "900 K": -463}, "undoped_seebeck_coefficient_by_axis_microvolt_per_K": {"a": {"600 K": -498, "900 K": -344}, "c": {"600 K": -716, "900 K": -484}}, "undoped_conductivity_over_relaxation_time_1e18_per_ohm_m_s": {"600 K": 0.001, "900 K": 0.032}, "undoped_conductivity_over_relaxation_time_by_axis_1e18_per_ohm_m_s": {"a": {"600 K": 0.0011, "900 K": 0.032}, "c": {"600 K": 0.001, "900 K": 0.033}}, "undoped_carriers_of_each_sign_per_cm3": {"600 K": 4800000000000000.0, "900 K": 1.7e+17}, "fermi_level_below_the_valence_band_top_eV": {"300 K": [-0.08, -0.02, 0.06, 0.22], "600 K": [-0.24, -0.12, 0.01, 0.2], "900 K": [-0.42, -0.24, -0.06, 0.17]}, "conductivity_mass_in_electron_masses": {"300 K": [0.76, 0.8, 1.1, 1.5], "600 K": [1.2, 1.2, 1.3, 1.6], "900 K": [1.4, 1.4, 1.5, 1.7]}, "seebeck_mass_in_electron_masses": {"300 K": [0.85, 0.88, 1.2, 2.1], "600 K": [1.4, 1.4, 1.6, 2.1], "900 K": [1.7, 1.8, 1.8, 2.1]}, "highest_power_factor_over_relaxation_time_1e10_W_per_m_K2_s": {"300 K": 7.6, "600 K": 22, "900 K": 39}, "doping_at_that_power_factor_per_cm3": {"300 K": 6e+20, "600 K": 9e+20, "900 K": 1e+21}, "seebeck_coefficient_at_that_power_factor_microvolt_per_K": {"300 K": 80, "600 K": 120, "900 K": 154}, "with_a_coefficient_of_at_least_100_microvolt_per_K": {"highest_power_factor_over_relaxation_time_1e10_W_per_m_K2_s": {"300 K": 6.7}, "doping_at_that_power_factor_per_cm3": {"300 K": 3e+20}, "seebeck_coefficient_at_that_power_factor_microvolt_per_K": {"300 K": 101}}, "gap_of_these_bands_eV": 0.85}, "structure": {"cell": {"a": 5.305, "c": 9.436}, "sites": [["Na", "2b", 0, 0, 0.25], ["Na", "4f", "1/3", "2/3", 0.5832], ["Sb", "2c", "1/3", "2/3", 0.25]], "relaxed_in": "r²SCAN+rVV10", "starting_structure": "a measured one from the Crystallography Open Database"}, "ground_state": {"method": "r²SCAN+rVV10", "program": "dft", "energy_above_hull_meV_per_atom": 0, "magnetic_order": "none"}, "notes_on_the_results": {"notes": ["The undoped crystal's own electrons and holes change the coefficient by 10 μV/K or more up to 10¹⁸ per cm³ at 900 K, and the second set's often at heavier doping and lower temperature too. Those values hang on the gap, and on giving electrons and holes the same relaxation time. r²SCAN usually makes a gap too narrow. HSE06 gives these bands a gap of 0.85 eV.", "The bands have a gap of 0.85 eV, against a gap of 1.02 eV without spin–orbit coupling.", "Within 0.3 eV of their top, the valence bands have maxima at Γ (one valley), at A (one valley, 0.09 eV lower), at Γ (one valley, 0.14 eV lower) and at Γ (one valley, 0.17 eV lower). Valleys with a barrier of under 15 meV between them count as one. Where two bands cross, the interpolation can make the crossing look like a valley.", "The sums count the calculated bands' states within 1.2 eV of the band edges, with BoltzTraP2's limit on the Fermi function's argument (fd._FD_XMAX) set to 60. For the second set, our script finds the mean squared velocity at each energy in bins of 0.005 meV, on up to eight randomly shifted k-meshes.", "BoltzTraP2 interpolated the bands from 142 k-points that symmetry leaves distinct, and misses further points near the edges by about 1 meV. The crystal's lattice planes lie up to 9.4 Å apart, so each k-point near a band edge was put on a line of 16 across the zone, at right angles to those planes. As a check, the sums were repeated with lines of half as many, and with a Fourier series that is smoother from one line to the next, each time with other random shifts. That changes the given tables of Seebeck coefficients and conductivities by 4% or less, with a coefficient's size taken as at least 86 μV/K and at most 500.", "The undoped values hang on the gap, and the coefficient above all on the assumption that electrons and holes have the same relaxation time. At 600 K they hold only for a perfect crystal, since a real one's defects can outnumber so few carriers. At 300 K so few carriers cross the gap that they aren't given.", "The highest power factor is sought among the dopings of 10¹⁷ to 10²¹ per cm³ that give the coefficient the carriers' own sign, and leave the Fermi level within 0.5 eV of the gap. At 900 K it is still rising at one of those limits. At 300 K its coefficient is under 100 μV/K in size, so the carriers' own conduction of heat would leave a poor thermoelectric."]}, "run_times": {"this_property": ["r²SCAN single point, 2 runs (8 atoms): 5 s (75 k-points) and 6 s (196 k-points) on 4 vCPUs (Intel Xeon).", "r²SCAN single point with band energies, 2 runs (8 atoms, 75 k-points): 4 s (bands at 3 k-points) and 7 s (bands at 48 k-points) on 4 vCPUs (Intel Xeon).", "r²SCAN+SOC single point with band energies, 3 runs (8 atoms, 75 k-points): from 8 s (bands at 35 k-points) to 9 s (bands at 24 k-points) on 16 vCPUs (AMD EPYC), summing to 25 s.", "r²SCAN+SOC single point with band energies (8 atoms, 75 k-points, bands at 3 k-points): 12 s on 4 vCPUs (AMD EPYC).", "r²SCAN+SOC single point with band energies (8 atoms, 75 k-points, bands at 98 k-points): 47 s on 4 vCPUs (Intel Xeon).", "BoltzTraP2, band interpolation and Boltzmann transport, 3 runs (8 atoms, 7 bands): from 17 s to 23 s (both of those: 142 irreducible k-points) on 4 vCPUs (Intel Xeon), summing to 62 s.", "BoltzTraP2, band interpolation and search for valleys (8 atoms, 7 bands, 50 irreducible k-points): 6 s on 4 vCPUs (AMD EPYC).", "Together these used 17 vCPU-minutes."]}}